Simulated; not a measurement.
{"material": "amorphous SiO₂/largely crystalline HfO₂ with an oxide layer of 75% Li and 25% W", "family": "dipole layers between amorphous silica and largely crystalline hafnia", "design": {"dopant": "Li", "codopant": "W", "share": 25}, "added_cations_1e14_per_cm2": {"Li": 5.44, "W": 1.81}, "method": "Learned potentials made this structure. NEP89 quenched the two films, and PET-MAD relaxed them, and then, with every mass set to 25 u, melted the middle of the stack at 5000 K, held it at 3200 K for 4.5 ps, cooled it to 1400 K in 9 ps and then to 100 K, and relaxed it. r²SCAN at 500 eV (PAW, Γ point, dipole correction) then relaxed it for up to 12 steps, towards 0.12 eV/Å. Atoms tagged 0 stayed where the potentials put them, and those tagged 2 moved as one body. The undoped stacks' and crystalline oxides' values were calculated beforehand in the DFT code, with the same PAW files. A threshold shift is the vacuum step of a blank, which is the same stack with a layer of HfO₂, less this stack's.", "check_against_measurements": "This method missed its check: for six elements, differences between mean shifts were 0.32 V off, where 0.25 was allowed and predicting no change gives 0.44. That supports a large change's direction, and not its size. The other quantities are unchecked. No measured shift was compared for Li. No measured shift was compared for W.", "limits": "There is no silicon channel, gate metal or fixed charge, and the layer was put at the interface by hand. The potentials have no explicit long-range electrostatics. PET-MAD's energies favour large dipoles more than r²SCAN's do, so it probably exaggerates differences between layers. The slab's free faces can set its gap. The melt's height is fixed by an assumed volume for each oxide, which the added thickness mostly repeats.", "note": "This is one small glass. Its step scatters from glass to glass by 0.6 to 1.2 V, depending on the layer, so only the mean of many is a prediction. A state's shares are as the DFT code divides it among the atoms, and another division would give other shares.", "zero_of_the_shifts": "The blank only adds HfO₂ to HfO₂, which should shift nothing, yet its vacuum step lies 0.26 ± 0.05 V from that of the stack with no layer, for an unknown cause. So the zero of these shifts is unsure by about that much, and those from the blank were mostly more negative than the measured ones.", "threshold_shift_of_all_cells_V": {"mean": -0.741, "standard_error": 0.079, "cells": 127, "mean_from_the_stack_with_no_layer": -0.474}, "r2SCAN": {"vacuum_step_hafnia_less_silica_eV": -0.078, "slab_gap_eV": 3.061, "highest_filled_state_shares": {"Si": 0.05, "O": 0.92, "Hf": 0.0, "W": 0.0, "Li": 0.02}, "lowest_empty_state_shares": {"Si": 0.01, "O": 0.38, "Hf": 0.07, "W": 0.53, "Li": 0.01}, "threshold_shift_V": -1.395, "largest_force_left_eV_per_angstrom": 0.064, "dopants": {"Li": {"effective_coordination_number": 2.99, "oxygen_bond_angstrom": 1.943, "share_of_its_oxygens_on_Si": 0.35, "share_of_its_oxygens_on_Hf": 0.71}, "W": {"effective_coordination_number": 4.31, "oxygen_bond_angstrom": 1.81, "share_of_its_oxygens_on_Si": 0.11, "share_of_its_oxygens_on_Hf": 0.67}}, "Si_O_Si_bridges": 45, "oxygens_on_one_Si": 6, "O_O_bonds": 0}, "structure_from_the_learned_potentials": {"cell_angstrom": [10.5, 10.5, 28.0], "elements": "Si Si O O O O O Si O O Si O O O Si O O O Si O O Si Si O O O O Si O O O O Si O Si O Si O Si O O O O O Si O Si Si Si O O Si Si O O O O O O Si O O O O O Si O Si Si O Si O O O O Hf O Hf Hf Hf O O O O O O Hf Hf Hf O O O Hf Hf Hf O O O O O Hf O O O O Hf Hf O O Hf O Hf O O O Hf Hf O O O Hf Hf O O Hf O Hf Hf O Hf O Hf O O O O O O O O O O O O O O W Li O O O Li Li Li O O Li O Li W O", "tags": "00011101010000001100100100011011000111101101111110000000010110110001011022212212211211211212211211212222111122221212121212111122212211111111222211111111111111111", "positions_angstrom": [[7.484, 8.54, 6.035], [7.099, 0.85, 6.023], [1.597, 6.34, 5.692], [5.695, 0.438, 11.704], [5.537, 4.775, 12.065], [8.363, 0.142, 11.215], [4.735, 9.194, 8.701], [1.406, 7.915, 10.894], [6.748, 2.186, 5.157], [0.406, 0.618, 10.744], [2.865, 2.581, 6.16], [6.34, 3.605, 7.267], [8.898, 7.745, 6.081], [1.711, 3.65, 5.723], [1.023, 4.974, 6.334], [5.766, 0.5, 6.923], [3.09, 5.256, 12.845], [8.166, 4.764, 11.783], [5.43, 6.338, 5.798], [4.28, 2.982, 5.52], [6.926, 2.571, 10.97], [6.027, 9.98, 8.173], [9.657, 0.68, 7.853], [9.904, 2.918, 11.247], [5.428, 6.012, 7.413], [2.886, 7.628, 7.649], [1.308, 4.886, 7.936], [4.626, 5.909, 12.899], [1.538, 6.513, 10.022], [9.919, 5.189, 6.142], [6.671, 0.409, 9.318], [0.383, 5.181, 12.257], [6.574, 5.019, 8.05], [10.076, 2.051, 8.648], [5.82, 3.424, 5.726], [1.701, 2.81, 10.029], [6.973, 0.925, 10.817], [3.819, 2.291, 12.455], [1.564, 5.96, 13.147], [6.456, 7.503, 5.369], [3.873, 1.386, 9.99], [9.873, 5.043, 9.827], [7.07, 8.876, 7.583], [1.715, 7.482, 12.419], [6.772, 4.211, 11.128], [6.575, 4.848, 9.641], [9.721, 4.524, 11.37], [4.158, 0.98, 11.531], [9.724, 10.032, 10.509], [3.097, 2.569, 7.759], [2.08, 8.963, 5.563], [1.762, 10.338, 6.394], [2.645, 7.499, 6.045], [8.332, 1.097, 7.043], [2.472, 10.2, 7.837], [7.482, 9.965, 5.223], [10.321, 6.966, 8.093], [2.497, 8.79, 10.048], [4.007, 6.961, 5.355], [0.502, 5.822, 9.013], [3.255, 10.351, 12.288], [2.395, 1.121, 5.639], [9.427, 9.982, 8.911], [3.88, 4.106, 9.758], [0.201, 0.15, 6.723], [9.241, 6.435, 6.972], [7.943, 5.784, 7.663], [0.272, 2.118, 10.147], [3.154, 8.936, 8.571], [10.41, 8.602, 10.9], [3.184, 2.752, 9.347], [5.884, 4.93, 5.071], [5.653, 4.146, 20.913], [5.656, 7.646, 20.906], [8.181, 0.652, 21.107], [0.108, 7.626, 18.843], [8.178, 7.65, 21.104], [4.397, 0.646, 22.49], [8.063, 2.623, 17.465], [9.647, 4.148, 22.502], [2.927, 7.643, 21.097], [4.144, 8.734, 17.923], [4.273, 5.75, 18.659], [0.406, 0.659, 20.909], [4.414, 2.605, 18.386], [1.439, 5.901, 19.339], [4.398, 4.144, 22.496], [3.138, 1.466, 14.163], [2.501, 9.102, 17.013], [5.687, 2.398, 22.87], [3.309, 2.742, 15.558], [0.402, 4.146, 20.919], [9.647, 7.649, 22.491], [8.12, 5.879, 17.568], [0.24, 4.23, 18.808], [3.247, 2.392, 22.925], [1.597, 9.365, 19.193], [6.783, 4.207, 17.201], [0.438, 9.4, 22.853], [9.096, 2.296, 15.474], [1.815, 9.396, 21.386], [0.405, 7.645, 20.908], [2.931, 0.649, 21.1], [3.248, 9.394, 22.911], [9.48, 5.866, 19.102], [0.446, 0.577, 18.802], [5.549, 4.178, 18.821], [8.019, 6.402, 15.191], [8.497, 5.904, 22.924], [9.65, 0.65, 22.494], [5.658, 0.656, 20.911], [1.811, 2.396, 21.399], [4.602, 0.269, 14.561], [5.686, 9.397, 22.858], [1.984, 0.641, 17.244], [7.063, 5.898, 21.395], [2.726, 2.546, 17.445], [8.178, 4.149, 21.116], [5.273, 6.099, 14.397], [3.248, 5.899, 22.922], [5.32, 7.472, 18.835], [7.066, 9.4, 21.394], [1.598, 2.385, 19.264], [8.979, 7.703, 17.477], [8.063, 9.552, 17.72], [6.978, 2.606, 19.25], [4.396, 7.643, 22.485], [1.81, 5.893, 21.398], [8.5, 9.399, 22.922], [4.114, 8.968, 13.528], [0.437, 5.901, 22.87], [7.063, 2.4, 21.401], [2.977, 8.737, 15.097], [7.271, 0.839, 17.11], [6.732, 9.115, 19.12], [1.12, 1.032, 14.359], [6.849, 5.924, 19.25], [4.453, 7.365, 12.263], [9.567, 9.589, 19.096], [9.392, 4.369, 17.138], [8.499, 2.398, 22.929], [5.686, 5.897, 22.862], [0.439, 2.396, 22.873], [2.927, 4.145, 21.113], [9.992, 10.433, 16.704], [9.688, 2.231, 18.571], [9.962, 0.794, 15.096], [6.39, 0.024, 15.269], [6.132, 6.874, 16.987], [1.216, 5.923, 14.646], [7.138, 8.938, 16.01], [3.519, 5.694, 8.93], [2.52, 5.925, 17.819], [0.472, 4.899, 15.87], [1.345, 7.562, 17.272], [8.946, 10.392, 14.054], [5.698, 1.069, 18.981], [6.059, 8.522, 13.896], [3.643, 3.951, 11.612], [6.544, 7.334, 15.234], [1.603, 4.187, 17.31]]}, "structure_after_r2SCAN": {"cell_angstrom": [10.5, 10.5, 28.0], "elements": "Si Si O O O O O Si O O Si O O O Si O O O Si O O Si Si O O O O Si O O O O Si O Si O Si O Si O O O O O Si O Si Si Si O O Si Si O O O O O O Si O O O O O Si O Si Si O Si O O O O Hf O Hf Hf Hf O O O O O O Hf Hf Hf O O O Hf Hf Hf O O O O O Hf O O O O Hf Hf O O Hf O Hf O O O Hf Hf O O O Hf Hf O O Hf O Hf Hf O Hf O Hf O O O O O O O O O O O O O O W Li O O O Li Li Li O O Li O Li W O", "tags": "00011101010000001100100100011011000111101101111110000000010110110001011022212212211211211212211211212222111122221212121212111122212211111111222211111111111111111", "positions_angstrom": [[7.484, 8.54, 6.035], [7.099, 0.85, 6.023], [1.597, 6.34, 5.692], [5.772, 0.37, 11.658], [5.611, 4.698, 12.056], [8.42, 0.109, 11.197], [4.735, 9.194, 8.701], [1.451, 7.881, 10.904], [6.748, 2.186, 5.157], [0.459, 0.583, 10.699], [2.865, 2.581, 6.16], [6.34, 3.605, 7.267], [8.898, 7.745, 6.081], [1.711, 3.65, 5.723], [1.023, 4.974, 6.334], [5.766, 0.5, 6.923], [3.2, 5.218, 12.834], [8.229, 4.728, 11.781], [5.43, 6.338, 5.798], [4.28, 2.982, 5.52], [6.994, 2.533, 10.945], [6.027, 9.98, 8.173], [9.657, 0.68, 7.853], [9.954, 2.882, 11.242], [5.428, 6.012, 7.413], [2.886, 7.628, 7.649], [1.308, 4.886, 7.936], [4.743, 5.855, 12.909], [1.584, 6.495, 9.994], [9.919, 5.189, 6.142], [6.717, 0.397, 9.292], [0.481, 5.11, 12.24], [6.574, 5.019, 8.05], [10.076, 2.051, 8.648], [5.82, 3.424, 5.726], [1.733, 2.782, 10.009], [7.04, 0.895, 10.792], [3.942, 2.213, 12.44], [1.664, 5.892, 13.139], [6.456, 7.503, 5.369], [3.896, 1.324, 9.974], [9.908, 5.034, 9.84], [7.07, 8.876, 7.583], [1.769, 7.404, 12.402], [6.844, 4.169, 11.115], [6.621, 4.82, 9.636], [9.787, 4.487, 11.379], [4.224, 0.9, 11.506], [9.775, 9.995, 10.494], [3.097, 2.569, 7.759], [2.08, 8.963, 5.563], [1.762, 10.338, 6.394], [2.645, 7.499, 6.045], [8.332, 1.097, 7.043], [2.472, 10.2, 7.837], [7.482, 9.965, 5.223], [10.321, 6.966, 8.093], [2.524, 8.771, 10.053], [4.007, 6.961, 5.355], [0.51, 5.823, 9.009], [3.405, 10.241, 12.298], [2.395, 1.121, 5.639], [9.456, 9.965, 8.897], [3.933, 4.049, 9.782], [0.201, 0.15, 6.723], [9.241, 6.435, 6.972], [7.943, 5.784, 7.663], [0.309, 2.091, 10.131], [3.154, 8.936, 8.571], [10.455, 8.566, 10.889], [3.222, 2.71, 9.352], [5.884, 4.93, 5.071], [6.028, 3.952, 20.873], [6.03, 7.453, 20.866], [8.556, 0.459, 21.067], [0.466, 7.436, 18.798], [8.553, 7.457, 21.064], [4.772, 0.452, 22.45], [8.417, 2.44, 17.422], [10.021, 3.955, 22.462], [3.302, 7.45, 21.057], [4.515, 8.558, 17.885], [4.634, 5.561, 18.629], [0.781, 0.466, 20.868], [4.78, 2.416, 18.351], [1.794, 5.71, 19.297], [4.773, 3.951, 22.455], [3.421, 1.364, 14.189], [2.856, 8.926, 17.011], [6.061, 2.205, 22.83], [3.648, 2.641, 15.553], [0.777, 3.953, 20.879], [10.022, 7.456, 22.451], [8.468, 5.701, 17.519], [0.592, 4.053, 18.774], [3.622, 2.198, 22.884], [1.968, 9.187, 19.134], [7.136, 4.021, 17.158], [0.813, 9.207, 22.813], [9.414, 2.11, 15.433], [2.19, 9.203, 21.346], [0.779, 7.452, 20.868], [3.306, 0.456, 21.059], [3.623, 9.201, 22.871], [9.828, 5.684, 19.049], [0.805, 0.393, 18.77], [5.914, 3.993, 18.785], [8.29, 6.253, 15.056], [8.872, 5.711, 22.883], [10.025, 0.457, 22.453], [6.032, 0.463, 20.871], [2.186, 2.203, 21.358], [4.937, 0.2, 14.504], [6.061, 9.204, 22.817], [2.349, 0.475, 17.191], [7.438, 5.705, 21.355], [3.079, 2.37, 17.439], [8.553, 3.956, 21.076], [5.433, 6.01, 14.384], [3.623, 5.706, 22.881], [5.676, 7.278, 18.802], [7.44, 9.207, 21.354], [1.962, 2.198, 19.229], [9.334, 7.514, 17.414], [8.425, 9.355, 17.67], [7.352, 2.419, 19.203], [4.77, 7.45, 22.445], [2.185, 5.7, 21.358], [8.874, 9.206, 22.882], [4.447, 8.914, 13.501], [0.812, 5.708, 22.829], [7.437, 2.207, 21.36], [3.376, 8.593, 15.081], [7.636, 0.649, 17.054], [7.107, 8.913, 19.068], [1.42, 0.909, 14.334], [7.212, 5.737, 19.203], [4.603, 7.293, 12.223], [9.931, 9.403, 19.045], [9.735, 4.182, 17.098], [8.874, 2.205, 22.889], [6.061, 5.704, 22.822], [0.813, 2.202, 22.832], [3.302, 3.952, 21.073], [10.348, 10.212, 16.639], [10.051, 2.029, 18.513], [10.27, 0.603, 15.051], [6.712, -0.09, 15.3], [6.46, 6.682, 16.936], [1.324, 5.831, 14.637], [7.431, 8.76, 15.974], [3.411, 5.681, 9.151], [2.873, 5.727, 17.779], [0.776, 4.672, 15.85], [1.72, 7.374, 17.244], [9.285, 10.212, 13.97], [6.062, 0.888, 18.947], [6.37, 8.371, 13.824], [3.807, 3.883, 11.647], [6.825, 7.184, 15.18], [1.946, 4.004, 17.278]]}, "run_times": ["melt and quench of 2 cells with the learned potential PET-MAD, 64 runs (161 atoms): 2,930 to 5,419 s each on 4 vCPUs (AMD EPYC, Intel Xeon).", "r²SCAN relaxation, 127 runs (161 atoms): 95 to 744 s each on 16 vCPUs (AMD EPYC, Intel Xeon).", "HSE06 single point, 4 runs (161 atoms): 447 to 603 s each on 16 vCPUs (AMD EPYC, Intel Xeon)."]}